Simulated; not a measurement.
{"formula": "Sr3Ni3Cu", "space_group": "Cmcm", "property": "relaxed structure and formation energy", "method": {"name": "r²SCAN", "program": "dft", "known_error": "On alloys and other crystals with few anions or none in our tests, it missed measured formation enthalpies by 0.05 eV per atom and volumes by 1.5% on average. Its competing phases and elements may have used any of our builds. Put on one zero, their energies agreed within 0.13 meV per atom in nine of ten, but about one magnetic run in fifty ended in another state."}, "notes": ["A learned potential took the relaxation's first steps, and DFT finished it. No distortion of lower symmetry was looked for, except any that an order of spins or orbitals brings, so the crystal may be unstable against one.", "The hull is built from a list of measured and predicted phases of these elements, in the same method. Most of those were relaxed by a learned potential and then loosely by DFT, which in a few left the potential's cell as it was.", "In our tests the cohesive energies of 22 transition metals missed by 0.4 eV per atom on average, and a compound carries its elements' errors in proportion.", "The states at the Fermi level are averaged over about 0.1 eV.", "A label such as Sr1 counts that element's sites, in the structure's order.", "The formation energy is relative to fcc Sr (ferromagnetic in r²SCAN, unlike the real metal; the moments lower that metal by about 8 meV per Sr atom), ferromagnetic fcc Ni and fcc Cu.", "Our list of phases has no other structure of this formula, so none was compared."], "values": {"formation_energy_eV_per_atom": 0.05, "energy_above_hull_meV_per_atom": 106, "cohesive_energy_eV_per_atom": 3.27, "band_gap_eV": 0.0, "states_at_fermi_level_per_eV_per_atom": 0.64, "unenhanced_sommerfeld_coefficient_mJ_per_K2_per_mol_of_atoms": 1.5, "density_g_per_cm3": 5.44, "volume_Å3_per_atom": 21.93, "magnetic_order": "none", "dimensions_of_bonding": 3, "is_polar": false, "nearest_neighbours_Å": {"Ni–Ni": 2.45, "Ni–Cu": 2.51, "Sr–Ni": 2.89}, "neighbours": {"Sr1": "7 Ni (2 at 2.89, 4 at 3.22 and 1 at 3.46 Å), 2 Cu at 3.28 Å and 6 Sr (2 at 3.63 and 4 at 3.69 Å)", "Sr2": "6 Ni at 3.06 to 3.16 Å, 3 Cu (1 at 3.17 and 2 at 3.58 Å) and 6 Sr at 3.50 to 3.84 Å", "Ni1": "2 Ni at 2.45 Å (129° apart) and 7 Sr (2 at 2.89, 4 at 3.15 and 1 at 3.46 Å)", "Ni2": "2 Ni at 2.45 Å, 2 Cu at 2.51 Å and 6 Sr at 3.06 to 3.22 Å", "Cu": "4 Ni at 2.51 Å and 8 Sr (2 at 3.17, 2 at 3.28 and 4 at 3.58 Å) [icosahedron]"}, "lowest_mixture_of_other_formulas": [{"formula": "Sr2Ni3", "space_group": "P-3m1", "share_of_atoms": 0.714, "formation_energy_eV_per_atom": -0.048, "structure_is_from": "OQMD"}, {"formula": "SrCu", "space_group": "P6_3/mmc", "share_of_atoms": 0.286, "formation_energy_eV_per_atom": -0.076, "structure_is_from": "the Materials Project"}], "energy_above_that_mixture_meV_per_atom": 106}, "structure": {"cell": {"a": 4.377, "b": 10.71, "c": 13.099}, "sites": [["Sr", "4c", 0, 0.0205, 0.25], ["Sr", "8f", 0, 0.2673, 0.6035], ["Ni", "4c", 0, 0.3439, 0.25], ["Ni", "8f", 0, 0.4432, 0.0811], ["Cu", "4a", 0, 0, 0]], "relaxed_in": "r²SCAN", "before_relaxation": {"source": "a calculated one from the Alexandria database", "space_group": "Cmcm", "cell": {"a": 4.409, "b": 10.775, "c": 13.244}, "sites": [["Sr", "4c", 0, 0.0192, 0.25], ["Sr", "8f", 0, 0.269, 0.6037], ["Ni", "4c", 0, 0.3385, 0.25], ["Ni", "8f", 0, 0.4417, 0.0819], ["Cu", "4a", 0, 0, 0]]}}, "notes_on_the_results": {"notes": ["No lower state came from starting with parallel or opposed spins."]}, "run_times": {"relaxation_and_ground_state": ["The learned potential PET-OMat, first guess at the structure, which DFT may not use (14 atoms): 10 s on 4 vCPUs (AMD EPYC).", "r²SCAN single point, 3 runs (14 atoms): from 25 s (120 k-points, light settings) to 29 s (128 k-points, light settings) on 4 vCPUs (Intel Xeon), summing to 83 s.", "r²SCAN single point, 10 runs: from 8 s (14 atoms, 120 k-points, spin-polarised, light settings) to 66 s (28 atoms, 64 k-points, spin-polarised, light settings) on 16 vCPUs, summing to 4.3 min.", "r²SCAN relaxation (14 atoms, 180 k-points, 5 steps): 9 s on 16 vCPUs (AMD EPYC).", "r²SCAN single point with band energies (14 atoms, 180 k-points, bands at 150 k-points): 39 s on 16 vCPUs (Intel Xeon).", "Together these used 88 vCPU-minutes."]}}